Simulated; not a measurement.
{"material": "A monolayer of TaOBr₂, of NbOI₂'s type", "series": ["A monolayer of TaOBr₂: the biaxial strain changes", "A monolayer of TaOBr₂: the strain along x (with y held) changes", "A monolayer of TaOBr₂: the strain along y (with x held) changes", "Monolayers of NbOI₂'s type, with X and Br: the element X changes", "Monolayers of NbOI₂'s type, with Ta and X: the element X changes"], "method": "Plane-wave PAW DFT in VASP, with static nuclei and a dipole correction, for a free-standing layer. It's relaxed in r²SCAN+rVV10 at 700 eV and 8×6 k-points, and everything is relaxed again in each of r²SCAN, PBEsol and LDA. The polar form's lattice is relaxed. HSE06 gives single points on the r²SCAN+rVV10 structures, at 450 eV and 6×4 k-points. Levels are generalised Kohn–Sham ones, on the mesh and the lines of symmetry, or for HSE06 on its mesh and at the main method's edges and valleys. Spin–orbit coupling is left out unless it's named, and starts with spin were tried in r²SCAN+rVV10. The layer's type of structure is assumed, and it may never have been made in that form. The polar form is tested by shaking it and relaxing it again without symmetry, in one cell. A reversal is the same in every cell, on the polar form's lattice. Its path is a climbing-image elastic band without symmetry, by way of the lowest of several forms that lie midway between the polarities. Any other of those that lies under that band's top gets a band too, and the lowest top, to within 1%, is the barrier. It's tested for a lower way beside it, by its curvatures or, if it's a midway form, by a shake. HSE06's barrier is only the highest of its energies at the summits and wells of r²SCAN+rVV10's path, and not its own saddle's. Real layers switch by nuclei and moving walls, so the barrier gives no coercive field or Curie temperature. The FFT grids are set by hand, so that compared runs share them, and VASP warns wherever one is under its accurate size.", "definitions": "The layer has metal–oxygen chains along x, which halogens bridge along y, in a rectangular cell of 8 atoms. Its polar shift is the metals' along x, from midway between their oxygens. The pairing is the difference between the long and short metal–metal distances along y. The polarisation is the dipole per area, from Berry phases on the straight way from no shift, and the effective charge is a metal's share of that dipole over the shift.", "known_errors": ["Against measurements, r²SCAN+rVV10's mean absolute error, as a share of their mean, is 0.4% for lattice constants (16 values; 8% in changes between like cases, with 15 of 16 the right way; mark met); 21% for polar displacements in the types of NbOI₂ and CuInP₂S₆ (8 values, mostly too low; 33% in changes between like cases, with 5 of 5 the right way; mark missed); 5% for the metals' pairing in NbOI₂'s type (3 values, mostly too high; 16% in changes between like cases, with 3 of 3 the right way; mark met); and it's right on whether one cell is polar, antipolar or centred for 17 of 17 compounds (mark met). The marks are our own, and were set beforehand. Nearly all those measurements are of bulk crystals, and some at room temperature. They don't include the lattices of SnS, SnSe, GeS or GeSe, on which the methods differ far more.", "Polarisations and barriers weren't checked against measurements. In an early sample of these monolayers, r²SCAN+rVV10's barriers differ from the RPA's by 4.6% (4 cases, mostly above, and 8% at worst). A barrier depends steeply on the lattice. Repeats with other shakes and four times the search found no lower form, and moved the relaxed barriers by up to 0.2 meV a cell in SnS, GeSe and In₂Se₃, and 2.5 meV (0.9%) in CuInP₂S₆.", "In an early sample, Quantum ESPRESSO differs from VASP by 0.1% (2 cases, mostly below, and 0.8% at worst) in the polarisation, and 3.0% (2 cases, and 47% at worst) in the barrier. Each such percentage is the sum of the differences' sizes over the sum of the values'. A later case can differ by more than the sample's worst.", "Band edges and gaps weren't checked against measurements. These methods' gaps, HSE06's included, are usually under a free layer's quasiparticle gap."], "verdict": {"r²SCAN+rVV10": "It has no polar well of 0.1 meV a cell or more.", "r²SCAN": "It has no polar well of 0.1 meV a cell or more.", "PBEsol": "It has no polar well of 0.1 meV a cell or more.", "LDA": "It has no polar well of 0.1 meV a cell or more.", "methods_agree_on_whether_it_has_a_stable_polar_form": "yes"}, "form_relaxed_from_a_polar_start": {"r²SCAN+rVV10": {"lattice_A": [3.839, 6.933], "thickness_A": 4.23, "polar_shift_A": 0.0, "pairing_A": 1.026}, "r²SCAN": {"lattice_A": [3.845, 6.968], "thickness_A": 4.23, "polar_shift_A": 0.0, "pairing_A": 1.04}, "PBEsol": {"lattice_A": [3.844, 6.914], "thickness_A": 4.2, "polar_shift_A": 0.0, "pairing_A": 0.988}, "LDA": {"lattice_A": [3.822, 6.85], "thickness_A": 4.17, "polar_shift_A": 0.0, "pairing_A": 0.963}, "r²SCAN+rVV10_bonds_A": ["Ta: 2 O at 1.92, 2 Br at 2.58, 2 Br at 2.67"], "gap_eV": {"r²SCAN+rVV10": 1.201, "r²SCAN": 1.186, "PBEsol": 0.872, "PBEsol with spin–orbit coupling": 0.844, "LDA": 0.854, "HSE06": 1.86}, "valence_and_conduction_edges_against_the_vacuum_above_eV": {"r²SCAN+rVV10": [-5.679, -4.478], "r²SCAN": [-5.662, -4.476], "PBEsol": [-5.365, -4.494], "PBEsol with spin–orbit coupling": [-5.36, -4.516], "LDA": [-5.569, -4.715], "HSE06": [-6.085, -4.225]}, "their_places": {"r²SCAN+rVV10": ["X", "Y"], "PBEsol with spin–orbit coupling": ["X", "Y"], "HSE06": ["X", "Y"]}}, "other_forms'_energies_on_that_lattice_meV_per_cell": {"with no polar shift": {"r²SCAN+rVV10": 0.0, "r²SCAN": 0.0, "PBEsol": 0.0, "LDA": 0.0}, "with the cell's two metals shifted opposite ways": {"r²SCAN+rVV10": "relaxes to no shift", "r²SCAN": "relaxes to no shift", "PBEsol": "relaxes to no shift", "LDA": "relaxes to no shift"}}, "other_forms'_energies_on_their_own_lattices_meV_per_cell": {"with no polar shift": {"r²SCAN+rVV10": 0.0, "r²SCAN": 0.0, "PBEsol": 0.0, "LDA": 0.0}, "with the cell's two metals shifted opposite ways": {"r²SCAN+rVV10": "relaxes to no shift", "r²SCAN": "relaxes to no shift", "PBEsol": "relaxes to no shift", "LDA": "relaxes to no shift"}}, "other_forms_in_larger_cells": {"search": "The learned potential PET-MAD relaxed 96 shaken starts in cells of 1×1, 2×1 and 1×2, on the polar form's lattice. It found no other form lower than 10 meV an atom above the polar one."}, "r²SCAN+rVV10_structure_relaxed_from_a_polar_start": {"cell_A": [[3.8386, 0.0, 0.0], [0.0, 6.9326, 0.0], [0.0, 0.0, 19.0]], "fractional_positions": {"Ta": "0.0130 0.7870 0.5000; 0.0130 0.2130 0.5000", "O": "0.5129 0.7769 0.5000; 0.5129 0.2231 0.5000", "Br": "0.0129 0.0000 0.6114; 0.0129 0.0000 0.3886; 0.0129 0.5000 0.5938; 0.0129 0.5000 0.4062"}}, "run_times": ["r²SCAN+rVV10 relaxation in VASP, 4 runs (8 atoms): 239 to 1,727 s each on 16 vCPUs (AMD EPYC).", "r²SCAN+rVV10 single point and bands in VASP (8 atoms): 777 s on 32 vCPUs (AMD EPYC).", "r²SCAN+rVV10 relaxation in VASP, 3 runs (8 atoms): 877 to 1,215 s each on 32 vCPUs (AMD EPYC, Intel Xeon).", "r²SCAN relaxation in VASP, 3 runs (8 atoms): 225 to 1,709 s each on 16 vCPUs (AMD EPYC).", "r²SCAN single point and bands in VASP (8 atoms): 434 s on 32 vCPUs (AMD EPYC).", "r²SCAN relaxation in VASP, 3 runs (8 atoms): 705 to 1,297 s each on 32 vCPUs (AMD EPYC).", "PBEsol relaxation in VASP, 6 runs (8 atoms): 99 to 1,118 s each on 16 vCPUs (AMD EPYC, Intel Xeon).", "PBEsol single point and bands in VASP (8 atoms): 241 s on 32 vCPUs (AMD EPYC).", "PBEsol single point and bands with spin–orbit coupling in VASP (8 atoms): 1,455 s on 32 vCPUs (AMD EPYC).", "LDA relaxation in VASP, 7 runs (8 atoms): 101 to 1,968 s each on 16 vCPUs (AMD EPYC, Intel Xeon).", "LDA single point and bands in VASP (8 atoms): 194 s on 32 vCPUs (AMD EPYC).", "HSE06 single point in VASP (8 atoms): 949 s on 32 vCPUs (AMD EPYC).", "r²SCAN+rVV10 single points with spin in VASP (8 atoms): 1,667 s on 16 vCPUs (AMD EPYC).", "a search for other forms with the learned potential PET-MAD (16 atoms): 103 s on 16 vCPUs (AMD EPYC)."]}